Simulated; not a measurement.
{"formula": "K3Na3VCl8", "space_group": "R-3m", "property": "electric field gradients and quadrupole couplings", "method": {"name": "r²SCAN+U+rVV10 (U = 1 eV on V)", "program": "dft", "known_error": "In our tests on 74 crystals, none a known magnet or with a U, 83 quadrupole couplings lay typically 10% from the measured ones, but small ones can be far off, and in four salts with nearly degenerate d orbitals Fe's Mössbauer splittings were mostly 1.6 to 3 times too large."}, "notes": ["The gradients are for atoms at rest. Vzz is the tensor's principal value of largest size. A coupling is the size of eQVzz/h, for the isotope's tabulated quadrupole moment Q (Stone, IAEA, INDC(NDS)-0833, 2021). A site's number counts its element's sites in the structure's order.", "The gradients are those of the magnetic state, whose order, uneven filling of the orbitals or slight distortion can give a site a gradient or an asymmetry that the structure's symmetry forbids. Where it makes a site's atoms differ, the largest is given. An NQR line leaves out the hyperfine field of that order, which would split it.", "The remaining notes are on the crystal's structure and ground state.", "In our tests on five chlorides and bromides, the gap in r²SCAN with a U was up to 1.5 eV too narrow.", "r²SCAN+U+rVV10 can choose the wrong magnetic order, or give one to a crystal that really has none."], "caution": "The crystal's structure or ground state is in some doubt; see the notes after the results.", "values": {"sites": {"K": {"Vzz_1e21_V_per_m2": -1.92, "asymmetry": 0.25, "isotope": "39K", "quadrupole_coupling_size_MHz": 2.81, "highest_NQR_line_MHz": 1.42}, "Na": {"Vzz_1e21_V_per_m2": 0.4, "asymmetry": 0.27, "isotope": "23Na", "quadrupole_coupling_size_MHz": 1.01, "highest_NQR_line_MHz": 0.514}, "V": {"Vzz_1e21_V_per_m2": 0.196, "asymmetry": 0.0, "isotope": "51V", "quadrupole_coupling_size_MHz": 0.246, "highest_NQR_line_MHz": 0.053}, "Cl1": {"Vzz_1e21_V_per_m2": 0.64, "asymmetry": 0.0, "Vzz_axis": "along c", "isotope": "35Cl", "quadrupole_coupling_size_MHz": 1.26, "highest_NQR_line_MHz": 0.63}, "Cl2": {"Vzz_1e21_V_per_m2": 4.61, "asymmetry": 0.13, "Vzz_axis": "towards a neighbouring V", "isotope": "35Cl", "quadrupole_coupling_size_MHz": 9.1, "highest_NQR_line_MHz": 4.56}}}, "structure": {"cell": {"a": 8.043, "c": 21.172}, "sites": [["K", "9d", 0.5, 0, 0.5], ["Na", "9e", 0.5, 0, 0], ["V", "3a", 0, 0, 0], ["Cl", "6c", 0, 0, 0.2602], ["Cl", "18h", 0.1514, 0.8486, 0.0669]], "relaxed_in": "r²SCAN+U+rVV10 (U = 1 eV on V)", "starting_structure": "a calculated one from the Alexandria database"}, "ground_state": {"method": "r²SCAN+U+rVV10", "program": "dft", "energy_above_hull_meV_per_atom": 38, "magnetic_order": "ferromagnetic", "kind_of_order_is_decided_in_this_method": false}, "notes_on_the_results": {"notes": ["By Löwdin's projections, Cl1's p orbital along the axis of Vzz holds 1.93 electrons, and the two across it 1.93 each on average; Cl2's p orbital along the axis of Vzz holds 1.85 electrons, and the two across it 1.93 each on average. These counts move charge from anions to cations, so they compare only between sites with like neighbours, and to about 0.03 electron. In our tests an imbalance of under 0.2 electron followed the gradient poorly.", "The remaining notes are on the crystal's structure and ground state.", "The magnetic order is undecided, since the lowest states are too close to rank with confidence. The spins lie 8.0 Å or more apart and hardly couple, so they would be paramagnetic at all but the lowest temperatures.", "The gap depends on the order: in r²SCAN+U+rVV10 and on the same k-points, another state, with opposed spins and no net moment, has a gap that is 0.08 eV wider."]}, "run_times": {"this_property": ["r²SCAN+U+rVV10 single point with electric field gradients (15 atoms, 128 k-points, spin-polarised): 28 s on 16 vCPUs (Intel Xeon).", "r²SCAN+U+rVV10 single point (15 atoms, 128 k-points, spin-polarised): 40 s on 16 vCPUs (Intel Xeon).", "Together these used 18 vCPU-minutes."]}}